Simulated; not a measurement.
{"material": "amorphous Zn₀.₆Zr₀.₄O₀.₈₅N₀.₃₇ on InGaAs₂", "family": "amorphous insulators on silicon, germanium and other cubic channels", "design": {"channel": "InGaAs2", "host": "Zn", "guest": "Zr", "share": 0.4, "nitrogen": 0.3}, "what": "one periodic stack of amorphous Zn₀.₆Zr₀.₄O₀.₈₅N₀.₃₇ and InGaAs₂(001), with two interfaces", "formula": "Ga24In24Zn45Zr30As40N30O72", "method": "A stack is periodic, with two abrupt interfaces on InGaAs₂(001), and has no native oxide, interlayer, hydrogen or fixed charge. Both of the channel's faces end in Ga and In. The insulator has just enough extra anions to take the electrons of the faces' cut bonds. The channel is an unstrained, ordered cell of eight atoms, and not a random alloy. The insulator was melted and quenched between the faces by the learned potential PET-MAD, with every mass set to 25 u, under restraints that keep the channel whole, its back bonds free of anions, the anions apart and the film unpolarised. Then r²SCAN relaxed it for up to about eight steps at one k-point, with the channel's inner planes held, and lined up the two sides by the potentials at their atoms. The insulator's edges are medians over 6 cells of the glass alone, which PET-MAD quenched and r²SCAN relaxed. They are from PBE0 with 1/ε∞ of exact exchange, in one snapshot of PET-MAD's zero-point and 300 K vibrations. The channel's edges are HSE06's at r²SCAN's lattice, with the valence edge raised as spin–orbit coupling raises r²SCAN's. The code is our DFT code, but for the channel's lattice and spin–orbit shift and the glass's ε∞, which are VASP's.", "check_against_measurements": {"summary": "This method failed its check, against internal photoemission from one group on 12 channels and photoemission from seven groups on silicon. Between channels, a change in the insulator's conduction edge over the channel's valence edge was 0.68 eV off (root mean square), where 0.5 was allowed and predicting no change gives 0.70. A change of insulator was 0.69 eV off for electrons, against 0.64, and 0.87 for holes, against 0.92. Without silica, both were about twice as far off as predicting no change. Against internal photoemission, the conduction edges of insulators other than silica lay 0.5 eV too low on silicon, on average, and 0.5 eV too high on germanium. Barriers for holes were 0.7 eV too high on average, and Al₂O₃'s and HfO₂'s on silicon 0.9 to 2.3 eV too high. Nine of the alloy channels weren't compared, SiGe among them. The channel's gap, which the barrier for electrons subtracts, is unchecked, as are the density, the permittivity and the bonds.", "properties": {}}, "caveats": ["The potential feels no long-range field, and it sets where the ions near the interface end up, and so the interface's dipole. Melting eight pairs again in r²SCAN moved their mean barriers by up to 0.7 eV, and the standard errors leave that out.", "A stack has a gap if r²SCAN gives it over 0.3 eV at its one k-point. The others are averaged in, and the mean is unsound if they are the majority.", "By our own rule, a cell is partly crystallised if its cations' strongest Bragg peak is over half a perfect crystal's. Glassy ones have 0.15 to 0.4 of it, and some lie between.", "The hybrid's gaps of these glasses can miss those of real films by about 2 eV either way. Silica's is 9.9 eV against a measured 8.9 (Afanas'ev and Stesmans, 2000)."], "this_stack": {"electron_barrier_ev": 1.65, "hole_barrier_ev": 1.193, "r2scan_gap_at_one_k_point_ev": 1.469}, "mean_of_all_stacks": {"electron_barrier_ev": 1.586, "hole_barrier_ev": 1.257, "percent_with_a_gap": 100.0}, "partly_crystallised": false, "strongest_bragg_peak_of_the_cations": 0.149, "mean_atom_of_the_channel_faces": {"bonds_to_insulator_anions": 2.062, "bonds_to_insulator_cations": 0.375, "bonds_along_the_face": 0.0, "share_with_under_four_bonds": 0.062}, "largest_force_left_ev_angstrom": 0.452, "quench_ps": 13.8, "structure_from_learned_potential": {"lattice_angstrom": [[11.782, 0.0, 0.0], [0.0, 11.782, 0.0], [0.0, 0.0, 35.436]], "sites_fractional": [["Ga", 0.032, 0.0351, 0.3985], ["In", 0.2412, 0.2528, 0.4238], ["Ga", 0.9952, 0.5102, 0.4268], ["In", 0.287, 0.799, 0.4268], ["Ga", 0.506, 0.016, 0.4098], ["In", 0.7093, 0.2139, 0.4093], ["Ga", 0.4997, 0.5207, 0.4069], ["In", 0.742, 0.7349, 0.4215], ["As", 0.1076, 0.3777, 0.381], ["As", 0.3769, 0.1388, 0.3747], ["As", 0.1286, 0.8725, 0.3743], ["As", 0.3749, 0.6502, 0.3733], ["As", 0.6097, 0.3755, 0.3719], ["As", 0.8765, 0.1294, 0.3687], ["As", 0.6211, 0.8719, 0.3752], ["As", 0.8938, 0.6324, 0.3781], ["Ga", 0.0044, 0.2586, 0.3323], ["In", 0.255, 0.0047, 0.3315], ["Ga", 0.0017, 0.7511, 0.3327], ["In", 0.2463, 0.5015, 0.3354], ["Ga", 0.4969, 0.2512, 0.331], ["In", 0.7457, 0.9918, 0.3304], ["Ga", 0.5026, 0.7549, 0.3317], ["In", 0.7581, 0.5052, 0.3344], ["As", 0.1151, 0.125, 0.2909], ["As", 0.385, 0.375, 0.2909], ["As", 0.1151, 0.625, 0.2909], ["As", 0.385, 0.875, 0.2909], ["As", 0.6151, 0.125, 0.2909], ["As", 0.885, 0.375, 0.2909], ["As", 0.6151, 0.625, 0.2909], ["As", 0.885, 0.875, 0.2909], ["Ga", 0.0, 0.0, 0.2494], ["In", 0.25, 0.25, 0.2494], ["Ga", 0.0, 0.5, 0.2494], ["In", 0.25, 0.75, 0.2494], ["Ga", 0.5, 0.0, 0.2494], ["In", 0.75, 0.25, 0.2494], ["Ga", 0.5, 0.5, 0.2494], ["In", 0.75, 0.75, 0.2494], ["As", 0.1151, 0.375, 0.2078], ["As", 0.385, 0.125, 0.2078], ["As", 0.1151, 0.875, 0.2078], ["As", 0.385, 0.625, 0.2078], ["As", 0.6151, 0.375, 0.2078], ["As", 0.885, 0.125, 0.2078], ["As", 0.6151, 0.875, 0.2078], ["As", 0.885, 0.625, 0.2078], ["Ga", 0.0, 0.25, 0.1662], ["In", 0.25, 0.0, 0.1662], ["Ga", 0.0, 0.75, 0.1662], ["In", 0.25, 0.5, 0.1662], ["Ga", 0.5, 0.25, 0.1662], ["In", 0.75, 0.0, 0.1662], ["Ga", 0.5, 0.75, 0.1662], ["In", 0.75, 0.5, 0.1662], ["As", 0.1151, 0.125, 0.1247], ["As", 0.385, 0.375, 0.1247], ["As", 0.1151, 0.625, 0.1247], ["As", 0.385, 0.875, 0.1247], ["As", 0.6151, 0.125, 0.1247], ["As", 0.885, 0.375, 0.1247], ["As", 0.6151, 0.625, 0.1247], ["As", 0.885, 0.875, 0.1247], ["Ga", 0.9972, 0.9984, 0.083], ["In", 0.2496, 0.2537, 0.0831], ["Ga", 0.9982, 0.5062, 0.0843], ["In", 0.2456, 0.7555, 0.0834], ["Ga", 0.5057, 0.9906, 0.0842], ["In", 0.7566, 0.2459, 0.0834], ["Ga", 0.5002, 0.5016, 0.0831], ["In", 0.75, 0.7503, 0.0818], ["As", 0.1162, 0.3895, 0.043], ["As", 0.3935, 0.1206, 0.0463], ["As", 0.1222, 0.8872, 0.0396], ["As", 0.3646, 0.6211, 0.0398], ["As", 0.6366, 0.3914, 0.0433], ["As", 0.8883, 0.1201, 0.0394], ["As", 0.612, 0.868, 0.0375], ["As", 0.8937, 0.6346, 0.0401], ["Ga", 0.0173, 0.2502, 0.0026], ["In", 0.2477, 0.0322, 0.0002], ["Ga", 0.0202, 0.7587, 0.9975], ["In", 0.2006, 0.5407, 0.9935], ["Ga", 0.5218, 0.2479, 0.0138], ["In", 0.7182, 0.0319, 0.0004], ["Ga", 0.4833, 0.731, 0.9991], ["In", 0.8089, 0.4678, 0.0006], ["O", 0.0681, 0.6354, 0.9677], ["N", 0.6435, 0.9929, 0.518], ["Zn", 0.172, 0.2207, 0.7256], ["Zn", 0.4657, 0.3495, 0.4788], ["N", 0.3004, 0.7606, 0.6684], ["Zr", 0.148, 0.598, 0.7926], ["Zn", 0.7527, 0.3911, 0.4775], ["O", 0.6016, 0.1057, 0.4399], ["Zr", 0.2288, 0.9643, 0.7361], ["Zn", 0.7493, 0.8662, 0.4996], ["N", 0.0424, 0.841, 0.5609], ["Zr", 0.5951, 0.74, 0.9222], ["N", 0.944, 0.2486, 0.7573], ["N", 0.9429, 0.6331, 0.8736], ["Zr", 0.8652, 0.9338, 0.9194], ["N", 0.2552, 0.9794, 0.9438], ["O", 0.8497, 0.1824, 0.5311], ["Zr", 0.284, 0.5418, 0.4871], ["Zr", 0.4015, 0.9459, 0.9172], ["O", 0.1868, 0.4657, 0.8237], ["O", 0.2351, 0.2827, 0.5799], ["O", 0.5826, 0.7563, 0.6745], ["O", 0.9791, 0.0129, 0.4983], ["Zn", 0.4466, 0.0977, 0.6738], ["Zn", 0.1778, 0.7193, 0.707], ["N", 0.5377, 0.8555, 0.883], ["O", 0.9182, 0.7922, 0.8026], ["O", 0.6777, 0.275, 0.8013], ["Zr", 0.8774, 0.6372, 0.8211], ["Zn", 0.4427, 0.6844, 0.6793], ["O", 0.4112, 0.5122, 0.6833], ["N", 0.8769, 0.9966, 0.5871], ["Zn", 0.264, 0.2987, 0.9734], ["O", 0.9009, 0.0047, 0.7824], ["Zr", 0.6034, 0.4362, 0.5538], ["O", 0.2554, 0.6262, 0.7504], ["N", 0.1661, 0.8513, 0.4701], ["O", 0.3342, 0.5346, 0.6025], ["O", 0.7642, 0.426, 0.5709], ["O", 0.8935, 0.9111, 0.8655], ["O", 0.0729, 0.1193, 0.5985], ["Zr", 0.012, 0.1224, 0.7976], ["Zr", 0.0961, 0.4163, 0.6838], ["N", 0.03, 0.3486, 0.8973], ["Zn", 0.6233, 0.1576, 0.4961], ["O", 0.6955, 0.2427, 0.7147], ["Zr", 0.7394, 0.6741, 0.6665], ["Zn", 0.2594, 0.8133, 0.5133], ["O", 0.4158, 0.9302, 0.4433], ["Zr", 0.0325, 0.0043, 0.5544], ["Zr", 0.2734, 0.0705, 0.8185], ["N", 0.1493, 0.1865, 0.9793], ["Zn", 0.251, 0.6589, 0.6318], ["N", 0.172, 0.1023, 0.7619], ["O", 0.5729, 0.6267, 0.8845], ["Zr", 0.2102, 0.1902, 0.6304], ["O", 0.5537, 0.3395, 0.9237], ["O", 0.6392, 0.9065, 0.8173], ["Zn", 0.1029, 0.3496, 0.8502], ["O", 0.5694, 0.5902, 0.5876], ["N", 0.709, 0.5016, 0.6625], ["Zn", 0.8867, 0.3852, 0.9233], ["Zn", 0.5316, 0.1881, 0.6113], ["Zr", 0.5404, 0.0154, 0.8485], ["Zr", 0.9236, 0.1214, 0.6279], ["O", 0.4984, 0.0827, 0.912], ["O", 0.68, 0.5638, 0.5135], ["O", 0.8157, 0.2477, 0.4542], ["O", 0.5218, 0.8638, 0.5971], ["O", 0.3828, 0.7167, 0.4737], ["Zr", 0.2108, 0.2618, 0.521], ["Zn", 0.8022, 0.9209, 0.8183], ["O", 0.3774, 0.2431, 0.6515], ["Zr", 0.639, 0.1833, 0.9219], ["O", 0.4473, 0.1308, 0.8141], ["N", 0.8837, 0.4945, 0.467], ["Zr", 0.9088, 0.6594, 0.9262], ["O", 0.0005, 0.4001, 0.5891], ["N", 0.6149, 0.3228, 0.5029], ["N", 0.4133, 0.3951, 0.7764], ["Zn", 0.6955, 0.3762, 0.6907], ["Zr", 0.8447, 0.6266, 0.5069], ["Zr", 0.8425, 0.4571, 0.6257], ["O", 0.8368, 0.709, 0.7094], ["O", 0.5209, 0.7422, 0.5302], ["O", 0.2815, 0.0331, 0.6162], ["O", 0.189, 0.0837, 0.5283], ["N", 0.3157, 0.2797, 0.4762], ["Zn", 0.7189, 0.1108, 0.6815], ["Zn", 0.1509, 0.4137, 0.9196], ["O", 0.9926, 0.5918, 0.5312], ["O", 0.7855, 0.265, 0.9024], ["Zn", 0.0409, 0.8589, 0.8392], ["N", 0.0987, 0.208, 0.6741], ["N", 0.9793, 0.5534, 0.7779], ["Zr", 0.4964, 0.8803, 0.4921], ["O", 0.7291, 0.812, 0.6228], ["O", 0.6267, 0.5931, 0.431], ["O", 0.311, 0.9276, 0.784], ["O", 0.9339, 0.4017, 0.6721], ["Zn", 0.1013, 0.6923, 0.5553], ["N", 0.2796, 0.4559, 0.9447], ["O", 0.6208, 0.7842, 0.4678], ["O", 0.1128, 0.0062, 0.831], ["N", 0.1721, 0.3843, 0.7374], ["Zr", 0.3998, 0.4137, 0.6375], ["N", 0.0502, 0.2927, 0.5025], ["Zn", 0.3007, 0.9076, 0.6479], ["Zn", 0.2611, 0.3439, 0.7904], ["Zn", 0.3272, 0.4723, 0.7314], ["Zr", 0.9441, 0.1787, 0.4824], ["Zr", 0.6274, 0.7415, 0.5772], ["Zn", 0.9585, 0.1804, 0.7078], ["O", 0.1557, 0.7467, 0.8202], ["O", 0.5339, 0.6074, 0.9654], ["O", 0.8327, 0.254, 0.6171], ["O", 0.5259, 0.3559, 0.6004], ["O", 0.8197, 0.5241, 0.9441], ["N", 0.8646, 0.6306, 0.6216], ["Zn", 0.3151, 0.781, 0.8071], ["Zn", 0.0247, 0.4546, 0.5001], ["O", 0.3259, 0.0159, 0.6933], ["O", 0.7142, 0.6499, 0.818], ["O", 0.3734, 0.9243, 0.5289], ["N", 0.0884, 0.864, 0.7227], ["Zn", 0.3215, 0.0464, 0.5628], ["O", 0.9549, 0.825, 0.954], ["O", 0.2577, 0.6636, 0.5345], ["Zn", 0.5403, 0.9886, 0.5642], ["O", 0.9762, 0.065, 0.9216], ["Zn", 0.5163, 0.2777, 0.7935], ["O", 0.766, 0.7693, 0.9232], ["O", 0.2095, 0.4453, 0.5302], ["O", 0.3539, 0.9828, 0.8615], ["Zn", 0.9765, 0.8703, 0.7602], ["Zn", 0.7719, 0.0454, 0.5499], ["O", 0.9078, 0.3361, 0.9782], ["Zn", 0.5977, 0.9061, 0.6459], ["Zn", 0.9712, 0.9211, 0.6867], ["Zn", 0.9561, 0.6164, 0.7263], ["N", 0.4247, 0.4968, 0.453], ["O", 0.9239, 0.1982, 0.8389], ["N", 0.44, 0.6853, 0.811], ["Zr", 0.5791, 0.7359, 0.8372], ["N", 0.0827, 0.5924, 0.6901], ["O", 0.4658, 0.1294, 0.5657], ["Zr", 0.8944, 0.8103, 0.5972], ["N", 0.8781, 0.0593, 0.6812], ["O", 0.4542, 0.5129, 0.5243], ["O", 0.4667, 0.8231, 0.957], ["Zn", 0.7808, 0.2547, 0.7615], ["O", 0.0931, 0.1186, 0.4386], ["N", 0.5889, 0.0742, 0.6505], ["Zn", 0.0092, 0.8209, 0.4735], ["O", 0.1218, 0.6132, 0.6044], ["O", 0.1893, 0.2296, 0.8244], ["O", 0.4188, 0.3417, 0.9891], ["N", 0.8575, 0.7719, 0.4712], ["Zn", 0.4346, 0.5374, 0.7971], ["O", 0.7797, 0.7595, 0.5482], ["Zn", 0.4045, 0.6237, 0.5617], ["Zn", 0.0046, 0.3964, 0.7636], ["Zn", 0.7615, 0.2353, 0.8452], ["Zr", 0.5406, 0.6189, 0.4818], ["Zr", 0.1588, 0.45, 0.5858], ["Zn", 0.1269, 0.0716, 0.9365], ["Zn", 0.8825, 0.3049, 0.5642], ["Zn", 0.9546, 0.1986, 0.8927], ["O", 0.6648, 0.114, 0.8667], ["Zr", 0.462, 0.4537, 0.9482], ["O", 0.1341, 0.5392, 0.4581], ["O", 0.6187, 0.1718, 0.9813], ["O", 0.2138, 0.3954, 0.641], ["O", 0.7377, 0.0274, 0.941], ["Zn", 0.1563, 0.0124, 0.4777], ["O", 0.9891, 0.8298, 0.643], ["Zn", 0.0071, 0.657, 0.6476]]}, "structure_after_r2scan": {"lattice_angstrom": [[11.782, 0.0, 0.0], [0.0, 11.782, 0.0], [0.0, 0.0, 35.436]], "sites_fractional": [["Ga", 0.0338, 0.0242, 0.3992], ["In", 0.2342, 0.2399, 0.426], ["Ga", 0.9891, 0.4889, 0.4274], ["In", 0.2877, 0.7823, 0.4259], ["Ga", 0.5037, 0.0044, 0.4096], ["In", 0.7098, 0.203, 0.4118], ["Ga", 0.4977, 0.5063, 0.4067], ["In", 0.7385, 0.7176, 0.4229], ["As", 0.1053, 0.3665, 0.3806], ["As", 0.3762, 0.1344, 0.3759], ["As", 0.1279, 0.8633, 0.3739], ["As", 0.3769, 0.6408, 0.3728], ["As", 0.6125, 0.3647, 0.3724], ["As", 0.8784, 0.1247, 0.3701], ["As", 0.6211, 0.8626, 0.3756], ["As", 0.8947, 0.6238, 0.3786], ["Ga", 0.0019, 0.254, 0.3321], ["In", 0.2527, 0.0025, 0.3323], ["Ga", 0.9977, 0.7476, 0.3327], ["In", 0.2431, 0.4969, 0.336], ["Ga", 0.4949, 0.2473, 0.3313], ["In", 0.7441, 0.989, 0.3316], ["Ga", 0.501, 0.7521, 0.3317], ["In", 0.756, 0.5017, 0.3352], ["As", 0.1151, 0.125, 0.2909], ["As", 0.385, 0.375, 0.2909], ["As", 0.1151, 0.625, 0.2909], ["As", 0.385, 0.875, 0.2909], ["As", 0.6151, 0.125, 0.2909], ["As", 0.885, 0.375, 0.2909], ["As", 0.6151, 0.625, 0.2909], ["As", 0.885, 0.875, 0.2909], ["Ga", 0.0, 0.0, 0.2494], ["In", 0.25, 0.25, 0.2494], ["Ga", 0.0, 0.5, 0.2494], ["In", 0.25, 0.75, 0.2494], ["Ga", 0.5, 0.0, 0.2494], ["In", 0.75, 0.25, 0.2494], ["Ga", 0.5, 0.5, 0.2494], ["In", 0.75, 0.75, 0.2494], ["As", 0.1151, 0.375, 0.2078], ["As", 0.385, 0.125, 0.2078], ["As", 0.1151, 0.875, 0.2078], ["As", 0.385, 0.625, 0.2078], ["As", 0.6151, 0.375, 0.2078], ["As", 0.885, 0.125, 0.2078], ["As", 0.6151, 0.875, 0.2078], ["As", 0.885, 0.625, 0.2078], ["Ga", 0.0, 0.25, 0.1662], ["In", 0.25, 0.0, 0.1662], ["Ga", 0.0, 0.75, 0.1662], ["In", 0.25, 0.5, 0.1662], ["Ga", 0.5, 0.25, 0.1662], ["In", 0.75, 0.0, 0.1662], ["Ga", 0.5, 0.75, 0.1662], ["In", 0.75, 0.5, 0.1662], ["As", 0.1151, 0.125, 0.1247], ["As", 0.385, 0.375, 0.1247], ["As", 0.1151, 0.625, 0.1247], ["As", 0.385, 0.875, 0.1247], ["As", 0.6151, 0.125, 0.1247], ["As", 0.885, 0.375, 0.1247], ["As", 0.6151, 0.625, 0.1247], ["As", 0.885, 0.875, 0.1247], ["Ga", 0.996, 0.9983, 0.0826], ["In", 0.2487, 0.255, 0.0824], ["Ga", 0.9997, 0.5046, 0.0832], ["In", 0.2453, 0.755, 0.0831], ["Ga", 0.5038, 0.9926, 0.0837], ["In", 0.7562, 0.2465, 0.0826], ["Ga", 0.4997, 0.5, 0.0825], ["In", 0.7498, 0.7509, 0.0817], ["As", 0.1158, 0.3871, 0.0411], ["As", 0.3938, 0.1255, 0.0453], ["As", 0.1206, 0.8868, 0.04], ["As", 0.3572, 0.6105, 0.0409], ["As", 0.635, 0.3902, 0.0423], ["As", 0.8869, 0.1189, 0.0387], ["As", 0.6093, 0.8673, 0.0383], ["As", 0.8921, 0.632, 0.04], ["Ga", 0.0178, 0.2471, 0.0001], ["In", 0.2447, 0.0352, 0.0007], ["Ga", 0.0188, 0.7552, 0.9982], ["In", 0.205, 0.5315, 0.9888], ["Ga", 0.5162, 0.2553, 0.0095], ["In", 0.7138, 0.0325, 1.0], ["Ga", 0.4859, 0.7168, 0.0034], ["In", 0.8062, 0.4663, 0.9989], ["O", 0.0687, 0.6318, 0.9681], ["N", 0.6369, 0.9688, 0.5185], ["Zn", 0.1585, 0.1859, 0.731], ["Zn", 0.4656, 0.3307, 0.4798], ["N", 0.2882, 0.7227, 0.6708], ["Zr", 0.1301, 0.5235, 0.7823], ["Zn", 0.7456, 0.3684, 0.4794], ["O", 0.5999, 0.0921, 0.4395], ["Zr", 0.2148, 0.9216, 0.7367], ["Zn", 0.7443, 0.8406, 0.5009], ["N", 0.0308, 0.8058, 0.5594], ["Zr", 0.5892, 0.7127, 0.9268], ["N", 0.9299, 0.1989, 0.7593], ["N", 0.9636, 0.6706, 0.8739], ["Zr", 0.8451, 0.919, 0.9181], ["N", 0.2491, 0.9615, 0.9469], ["O", 0.8638, 0.1344, 0.5357], ["Zr", 0.2746, 0.4856, 0.488], ["Zr", 0.3927, 0.918, 0.9208], ["O", 0.1634, 0.4125, 0.822], ["O", 0.2218, 0.2474, 0.5837], ["O", 0.5665, 0.7171, 0.673], ["O", 0.9791, 0.9772, 0.4956], ["Zn", 0.4355, 0.057, 0.6754], ["Zn", 0.166, 0.6788, 0.7087], ["N", 0.5276, 0.8172, 0.8859], ["O", 0.872, 0.7511, 0.7972], ["O", 0.6704, 0.2306, 0.8013], ["Zr", 0.8735, 0.6131, 0.8258], ["Zn", 0.4288, 0.6417, 0.6813], ["O", 0.4074, 0.4697, 0.6852], ["N", 0.8671, 0.9543, 0.5889], ["Zn", 0.2661, 0.2935, 0.9679], ["O", 0.8871, 0.9676, 0.7832], ["Zr", 0.5955, 0.4022, 0.5558], ["O", 0.2632, 0.5892, 0.7504], ["N", 0.1658, 0.8233, 0.4689], ["O", 0.323, 0.499, 0.6047], ["O", 0.7536, 0.3832, 0.5732], ["O", 0.8392, 0.9104, 0.8656], ["O", 0.0644, 0.0766, 0.6004], ["Zr", 0.0031, 0.075, 0.8005], ["Zr", 0.0844, 0.3759, 0.6881], ["N", 0.0172, 0.335, 0.8966], ["Zn", 0.621, 0.1294, 0.4969], ["O", 0.6788, 0.1971, 0.7142], ["Zr", 0.7221, 0.6339, 0.6659], ["Zn", 0.2611, 0.7731, 0.5105], ["O", 0.4124, 0.9194, 0.4422], ["Zr", 0.0174, 0.9705, 0.5543], ["Zr", 0.2609, 0.0128, 0.8202], ["N", 0.1479, 0.1812, 0.9756], ["Zn", 0.2388, 0.6269, 0.6325], ["N", 0.1561, 0.0568, 0.7641], ["O", 0.5311, 0.5798, 0.8968], ["Zr", 0.1998, 0.1486, 0.6332], ["O", 0.544, 0.324, 0.9182], ["O", 0.6144, 0.8613, 0.8178], ["Zn", 0.0775, 0.294, 0.8484], ["O", 0.5577, 0.5558, 0.5865], ["N", 0.6941, 0.4599, 0.6634], ["Zn", 0.8747, 0.3692, 0.9228], ["Zn", 0.5129, 0.1516, 0.6125], ["Zr", 0.5274, 0.9782, 0.8502], ["Zr", 0.9146, 0.0787, 0.6298], ["O", 0.4882, 0.0537, 0.9131], ["O", 0.6757, 0.5319, 0.5132], ["O", 0.8109, 0.216, 0.4592], ["O", 0.5123, 0.8311, 0.5958], ["O", 0.3922, 0.7102, 0.4713], ["Zr", 0.2033, 0.2331, 0.5252], ["Zn", 0.7793, 0.8845, 0.8166], ["O", 0.3674, 0.2044, 0.6515], ["Zr", 0.6235, 0.1669, 0.9197], ["O", 0.4323, 0.0799, 0.8136], ["N", 0.875, 0.4693, 0.4657], ["Zr", 0.9166, 0.6574, 0.9276], ["O", 0.9883, 0.3615, 0.5924], ["N", 0.6102, 0.2936, 0.5036], ["N", 0.4044, 0.3444, 0.7794], ["Zn", 0.682, 0.3332, 0.6915], ["Zr", 0.8381, 0.6024, 0.5069], ["Zr", 0.8318, 0.4161, 0.629], ["O", 0.8196, 0.6726, 0.7081], ["O", 0.5175, 0.7137, 0.5293], ["O", 0.2725, 0.994, 0.6175], ["O", 0.18, 0.0556, 0.5289], ["N", 0.3004, 0.2864, 0.4792], ["Zn", 0.7068, 0.0663, 0.6803], ["Zn", 0.1448, 0.4064, 0.9134], ["O", 0.9813, 0.559, 0.5322], ["O", 0.7774, 0.242, 0.9014], ["Zn", 0.0541, 0.7864, 0.8453], ["N", 0.0895, 0.1699, 0.6775], ["N", 0.9462, 0.506, 0.7809], ["Zr", 0.4888, 0.8551, 0.4904], ["O", 0.7198, 0.7718, 0.6226], ["O", 0.6222, 0.5773, 0.4313], ["O", 0.2938, 0.8715, 0.7841], ["O", 0.9206, 0.3627, 0.6764], ["Zn", 0.0976, 0.6578, 0.5548], ["N", 0.2756, 0.4522, 0.9383], ["O", 0.6218, 0.7641, 0.4688], ["O", 0.0994, 0.9405, 0.8323], ["N", 0.1696, 0.352, 0.7403], ["Zr", 0.3884, 0.3756, 0.639], ["N", 0.0456, 0.2634, 0.5049], ["Zn", 0.2886, 0.869, 0.6495], ["Zn", 0.2545, 0.2913, 0.7951], ["Zn", 0.3297, 0.4232, 0.7331], ["Zr", 0.9434, 0.1466, 0.4843], ["Zr", 0.6169, 0.7088, 0.5768], ["Zn", 0.9504, 0.1356, 0.7091], ["O", 0.1302, 0.6745, 0.8092], ["O", 0.5354, 0.5915, 0.9709], ["O", 0.8227, 0.2112, 0.62], ["O", 0.5129, 0.3213, 0.6006], ["O", 0.8253, 0.5176, 0.9413], ["N", 0.8537, 0.5886, 0.6236], ["Zn", 0.2981, 0.706, 0.7953], ["Zn", 0.0099, 0.4224, 0.5008], ["O", 0.3087, 0.982, 0.6941], ["O", 0.7119, 0.609, 0.8371], ["O", 0.3671, 0.8948, 0.5281], ["N", 0.0743, 0.8234, 0.7243], ["Zn", 0.309, 0.0076, 0.564], ["O", 0.9476, 0.8146, 0.9553], ["O", 0.2527, 0.6254, 0.5322], ["Zn", 0.5293, 0.9587, 0.564], ["O", 0.9687, 0.0418, 0.9218], ["Zn", 0.5093, 0.2278, 0.7953], ["O", 0.7596, 0.7491, 0.9259], ["O", 0.1987, 0.4116, 0.5357], ["O", 0.3446, 0.9428, 0.8647], ["Zn", 0.9644, 0.8314, 0.7626], ["Zn", 0.7602, 0.0084, 0.553], ["O", 0.9005, 0.3292, 0.9782], ["Zn", 0.5843, 0.867, 0.6456], ["Zn", 0.9554, 0.8754, 0.6886], ["Zn", 0.9268, 0.5752, 0.7298], ["N", 0.4206, 0.4771, 0.452], ["O", 0.9286, 0.1758, 0.8402], ["N", 0.4349, 0.6356, 0.8134], ["Zr", 0.5652, 0.6979, 0.8409], ["N", 0.0637, 0.5519, 0.6971], ["O", 0.4496, 0.0973, 0.566], ["Zr", 0.8882, 0.7691, 0.5982], ["N", 0.8659, 0.0161, 0.6823], ["O", 0.4466, 0.4791, 0.5232], ["O", 0.4712, 0.8059, 0.9604], ["Zn", 0.7651, 0.1967, 0.7602], ["O", 0.0981, 0.1005, 0.4401], ["N", 0.5744, 0.0345, 0.6502], ["Zn", 0.0065, 0.7997, 0.4744], ["O", 0.1088, 0.5808, 0.6057], ["O", 0.1788, 0.1724, 0.8276], ["O", 0.4173, 0.3431, 0.9825], ["N", 0.8551, 0.7473, 0.4721], ["Zn", 0.4293, 0.4863, 0.8003], ["O", 0.7708, 0.7275, 0.5485], ["Zn", 0.3914, 0.5805, 0.5626], ["Zn", 0.9457, 0.3513, 0.7693], ["Zn", 0.7597, 0.1966, 0.8449], ["Zr", 0.534, 0.5954, 0.4826], ["Zr", 0.1447, 0.4151, 0.5904], ["Zn", 0.119, 0.0496, 0.9366], ["Zn", 0.8723, 0.2642, 0.5675], ["Zn", 0.9436, 0.1803, 0.8969], ["O", 0.6443, 0.091, 0.8657], ["Zr", 0.4642, 0.4588, 0.9365], ["O", 0.1261, 0.5029, 0.4597], ["O", 0.612, 0.1683, 0.9797], ["O", 0.2015, 0.3632, 0.645], ["O", 0.725, 0.0166, 0.9412], ["Zn", 0.1566, 0.983, 0.4785], ["O", 0.9821, 0.7875, 0.644], ["Zn", 0.9931, 0.6163, 0.6525]]}, "definitions": "The barrier for holes is the channel's valence edge less the insulator's, and that for electrons is the insulator's conduction edge less the channel's. By our own rule, the glass's valence edge passes over one filled level for every 20 anions, which in oxides usually puts it 0.2 to 0.7 eV under the highest, and with nitrogen can put it further. Its conduction edge passes over up to as many empty levels that are spread over fewer than ten atoms.", "run_times": ["r²SCAN and HSE06 on the channel's crystal in our DFT code (8 atoms): 279 s on 16 vCPUs (AMD EPYC).", "melt, quench and vibrations of the glass with PET-MAD, 6 runs (122 atoms): 2,447 to 2,571 s each on 4 vCPUs (AMD EPYC).", "r²SCAN relaxation of the glass in our DFT code, 6 runs (122 atoms): 163 to 595 s each on 16 vCPUs (AMD EPYC, Intel Xeon).", "levels of the glass in our DFT code, once with HSE06 and twice with dielectric-dependent PBE0, 6 runs (122 atoms): 713 to 1,082 s each on 16 vCPUs (Intel Xeon).", "melt and quench of the insulator on the channel with PET-MAD, 10 runs (265 atoms): 601 to 1,542 s each on 16 vCPUs (AMD EPYC, Intel Xeon).", "r²SCAN relaxation of the stack in our DFT code, 10 runs (265 atoms): 238 to 955 s each on 16 vCPUs (AMD EPYC, Intel Xeon)."]}